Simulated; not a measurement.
{"property": "how strain changes a hop's barrier", "host": "monoclinic ZrO2", "formula": "ZrO2", "defect": "an interstitial Hf", "symbol": "Hf_i", "method": "Plane-wave PAW DFT, in a supercell of 144 sites with one k-point away from Γ, Gaussian smearing of 0.01 eV and no symmetry, at 0 K and without vibrations, dispersion or spin–orbit coupling. The starts are the lowest form and the highest saddle of the lowest path for long-range travel that a search with elastic bands had found in r²SCAN, without strain and with an older build. r²SCAN relaxed the atoms to 0.005 eV/Å without strain, and to 0.01 at each strain of the series. The saddle, to twice those forces, came from a minimum-mode search that tested its curvature and order once but not its ends, and was mostly followed by relaxations across that mode and our own Newton steps along it. HSE06 and PBEsol each moved the atoms again, without strain. Each method has its own lattice and elastic constants, and its cutoff's middle is 570 eV in r²SCAN, 510 eV in HSE06 and 510 eV in PBEsol. Each relaxed cell was searched for lower electronic states. A strained one starts from the unstrained structure and magnetic order, so another form may come lower under strain. Dipoles come from the stress less the perfect supercell's, averaged over the defect's own symmetry. Charged formation energies have Kumagai and Oba's correction, with r²SCAN's static permittivity and its slope in the strain. Their dipoles take the band edge's own slope, in place of the program's estimated offset. A barrier is a plain difference of energies.", "known_error": "This kind missed its check against measurements. The main methods missed five measured migration volumes, all small, by 93% of their mean size on average. Only one was in a host with a gap, germanium, where r²SCAN has the right sign but over twice the size. No saddle's anisotropy was checked. A migration volume can depend on the supercell's size, mostly in oxides and Ge. In r²SCAN a larger supercell changed 13 of 77 migration volumes by over 10% and 0.5 Å³, with a median of 19% among those. Ten of them were among the 32 in oxides, and two among the five in Ge.", "definitions": "Strain and stress are positive in tension. The conventional cell's a lies along x and its b in the plane of x and y, and tensors are listed as xx, yy, zz, yz, xz and xy. The elastic dipole is minus the formation energy's slope in the strain, with the atoms' chemical potentials fixed. The relaxation volume is that energy's slope in the pressure, where 1 Å³ is 6.24 meV/GPa. It's the crystal's change of volume at a fixed number of sites. An atom's listed neighbours are only its nearest, and may leave out bonds that are over about a tenth longer. A charged defect's values depend on where its electrons go, and have the Fermi level tied to the valence band's top unless they name the conduction band. Where a strain splits either edge, dipoles and slopes take its mean. The barrier is the saddle's energy over the lowest form's, which needn't lie beside it, and leaves out the defect's formation. The migration dipole is the saddle's less the mean over the lowest form's orientations, and a positive migration volume means that pressure raises the barrier. Under biaxial strain the crystal is a film on the named plane with a free face, and under uniaxial stress a bar along the named direction with free sides, both by linear elasticity.", "notes": ["Another saddle on the path lay within 0.15 eV of this one, and could become the highest under strain.", "Another form lay within 0.15 eV of the lowest, and could fall below it under strain.", "Another path's top lay within 0.15 eV of this saddle, and could come lower under strain.", "This charge needn't be the stable one at a given Fermi level.", "Without strain, one such path runs only along one line, or any equivalent one, and the search found none as low that spreads further."], "host_crystal": {"space_group": "P2_1/c", "a_b_c_Å": {"r²SCAN": [5.153, 5.225, 5.33], "HSE06": [5.15, 5.197, 5.323], "PBEsol": [5.128, 5.211, 5.296]}, "β_in_r²SCAN_degrees": 99.4, "volume_per_atom_Å3": {"r²SCAN": 11.8, "HSE06": 11.71, "PBEsol": 11.63}, "bulk_modulus_GPa": {"r²SCAN": 176, "HSE06": 203, "PBEsol": 170}, "elastic_constants_in_r²SCAN_GPa": {"C11": 320, "C12": 175, "C13": 88, "C15": 48, "C22": 399, "C23": 166, "C25": -6, "C33": 248, "C35": 9, "C44": 86, "C46": -10, "C55": 89, "C66": 130}, "band_gap_eV": {"r²SCAN": 4.15, "HSE06": 5.3, "PBEsol": 3.59}, "gap_under_pressure_meV_per_GPa": {"r²SCAN": 0.8, "HSE06": -3.6, "PBEsol": 6.0}}, "lowest_form": {"charge": 4, "net_spin_μB": 0, "structure_in_r²SCAN": {"point_group_within_0.1_Å": "1", "in_words": "One Hf lies between the sites, with 5 O at 1.96 to 2.13 Å, 1 O at 2.33 Å, 1 O at 2.50 Å and 1 Zr at 2.69 Å. The host's other largest moves are Zr by 0.53 Å, O by 0.43 Å and Zr by 0.37 Å.", "nearest_atoms_Å": ["Hf 0.00 0.00 0.00", "O 1.19 -1.47 -0.53", "O 0.69 1.14 -1.47", "O -1.65 -1.05 0.60", "O 0.18 1.80 1.06", "O 0.65 -0.58 1.95", "O -1.07 -0.93 -1.85", "O -2.06 1.41 0.22", "Zr -1.32 0.52 2.29", "Zr 2.64 0.04 -1.36"]}, "Bader_charges_and_volumes_in_r²SCAN": "Hf +2.51 e and 9.5 Å³; the perfect host's O -1.34 e and 12.7 Å³; the perfect host's Zr +2.69 e and 10.0 Å³", "elastic_dipole_eV": {"r²SCAN": [14.2, 30.9, 26.8, -0.6, -2.8, -3.2], "HSE06": [17.3, 31.1, 34.5, -0.3, -3.0, -2.9], "PBEsol": [11.6, 30.6, 22.0, -0.8, -2.2, -3.2]}, "relaxation_volume_Å3": {"r²SCAN": 20.3, "HSE06": 21.9, "PBEsol": 17.4}, "relaxation_volume_with_the_Fermi_level_at_the_conduction_band_Å3": {"r²SCAN": 20.8, "HSE06": 19.6, "PBEsol": 21.2}}, "saddle": {"charge": 4, "net_spin_μB": 0, "structure_in_r²SCAN": {"point_group_within_0.1_Å": "1", "in_words": "One Hf lies between the sites, with 4 O at 1.92 to 2.08 Å and 2 O at 2.56 to 2.59 Å. One Zr lies between the sites, with 5 O at 1.98 to 2.19 Å, 2 O at 2.35 to 2.47 Å and 1 Zr at 2.84 Å. A site of Zr, which in the perfect crystal has 7 neighbours at a mean 2.16 Å, is empty, with 7 O at 1.96 to 2.44 Å from its middle. The host's other largest moves are O by 0.59 Å, O by 0.44 Å, O by 0.36 Å and Zr by 0.34 Å.", "nearest_atoms_Å": ["Hf -1.30 -0.16 0.34", "Zr 1.78 0.03 0.05", "O -2.17 -1.31 -0.93", "O -1.72 1.74 0.41", "O -1.25 0.81 -2.06", "O 1.32 1.32 -1.37", "O 3.19 -1.11 -0.77", "O 0.28 -1.31 0.91", "O 3.29 1.38 0.42", "O 0.63 1.18 1.33", "O -2.36 -1.43 1.61", "O 0.94 -1.43 -1.60", "O 2.56 -1.55 1.77", "Zr 1.80 -2.81 -0.03"]}, "Bader_charges_and_volumes_in_r²SCAN": "Hf +2.63 e and 10.9 Å³; Zr +2.48 e and 9.5 Å³", "elastic_dipole_eV": {"r²SCAN": [24.7, 27.1, 43.1, 6.4, 0.2, -0.9], "HSE06": [24.8, 27.2, 45.4, 6.1, 0.5, -0.7], "PBEsol": [22.2, 28.4, 37.5, 6.7, 0.5, -1.1]}, "relaxation_volume_Å3": {"r²SCAN": 31.9, "HSE06": 27.5, "PBEsol": 28.7}, "relaxation_volume_with_the_Fermi_level_at_the_conduction_band_Å3": {"r²SCAN": 32.4, "HSE06": 25.2, "PBEsol": 32.5}}, "hop": {"largest_moves_between_its_ends": "Hf by (0.8, 0.2, -1.2) Å and Zr by (0.8, 0.1, 0.9) Å", "barrier_eV": {"r²SCAN": 2.13, "HSE06": 2.02, "PBEsol": 2.08}, "migration_dipole_eV": {"r²SCAN": [10.4, -3.9, 16.2, 6.4, 3.0, -0.9], "HSE06": [7.4, -4.1, 10.8, 6.1, 3.5, -0.7], "PBEsol": [10.5, -2.3, 15.4, 6.7, 2.7, -1.1]}, "migration_volume_Å3": {"r²SCAN": 11.4, "HSE06": 5.4, "PBEsol": 11.2}, "slopes_of_the_barrier": {"meV_per_%_of_biaxial_strain": {"(0 0 1)": {"r²SCAN": 109, "HSE06": 83, "PBEsol": 76}}, "meV_per_%_of_strain_under_uniaxial_stress": {"[1 0 0]": {"r²SCAN": -96, "HSE06": -59, "PBEsol": -88}}}, "classical_rates_with_an_assumed_prefactor_of_1e13_per_s": {"at_400_°C": {"log10_of_hops_per_s": {"r²SCAN": -2.9, "HSE06": -2.1, "PBEsol": -2.6}, "factor_at_1_GPa_of_pressure": {"r²SCAN": 0.29, "HSE06": 0.56, "PBEsol": 0.3}, "range_of_the_methods_in_decades": 0.8}}}, "agreement_of_the_methods": "Each of the defect's volumes and slopes has 3 methods. Of the 7 that aren't close to zero, they agree on every sign, and their range is a median 23% of the largest size.", "series_in_r²SCAN": {"hydrostatic_pressure": {"volume_change_%": [-1.5, 0.0, 1.5], "pressure_GPa": [2.44, 0.0, -2.84], "lowest_form": {"mean_distance_from_Hf_to_its_5_nearest_O_Å": [2.035, 2.044, 2.055]}, "saddle": {"mean_distance_from_Hf_to_its_4_nearest_O_Å": [2.01, 1.996, 1.988]}, "barrier_eV": [2.359, 2.127, 1.979]}, "biaxial_strain_on_(0 0 1)": {"strain_%": [-2.0, -1.0, 0.0, 1.0, 2.0], "stress_GPa": [-7.99, -4.03, 0.0, 3.92, 7.67], "volume_change_per_unit_strain": 0.99, "lowest_form": {"mean_distance_from_Hf_to_its_5_nearest_O_Å": [2.047, 2.044, 2.044, 2.047, 2.05]}, "saddle": {"mean_distance_from_Hf_to_its_4_nearest_O_Å": [1.97, 1.982, 1.996, 2.014, 2.042]}, "barrier_eV": [1.87, 2.005, 2.127, 2.228, 2.311]}, "uniaxial_stress_along_[1 0 0]": {"strain_%": [-1.0, 0.0, 1.0], "stress_GPa": [-2.08, 0.0, 2.22], "volume_change_per_unit_strain": 0.52, "lowest_form": {"mean_distance_from_Hf_to_its_5_nearest_O_Å": [2.042, 2.044, 2.047]}, "saddle": {"mean_distance_from_Hf_to_its_4_nearest_O_Å": [2.001, 1.996, 1.992]}, "barrier_eV": [2.237, 2.127, 2.046]}}, "run_times": ["r²SCAN relaxation and search for lower states of the perfect supercell, in the DFT code (144 atoms): 147 s on 8 vCPUs (AMD EPYC).", "r²SCAN relaxation and search for lower states, in the DFT code (145 atoms): 260 s on 8 vCPUs (AMD EPYC).", "r²SCAN relaxations and searches for lower states under strain of the perfect supercell, in the DFT code, 3 runs (144 atoms): 333 to 593 s each on 8 vCPUs (AMD EPYC).", "r²SCAN relaxations and searches for lower states under strain, in the DFT code (145 atoms): 4,437 s on 8 vCPUs (Intel Xeon).", "r²SCAN saddle search and search for lower states, in the DFT code (145 atoms): 1,060 s on 8 vCPUs (Intel Xeon).", "r²SCAN saddle searches and searches for lower states under strain, in the DFT code (145 atoms): 9,228 s on 8 vCPUs (Intel Xeon).", "HSE06 relaxation and search for lower states of the perfect supercell, in the DFT code (144 atoms): 37 s on one H200.", "HSE06 relaxation and search for lower states, in the DFT code (145 atoms): 1,204 s on 16 vCPUs (AMD EPYC).", "HSE06 saddle search and search for lower states, in the DFT code (145 atoms): 1,155 s on 16 vCPUs (AMD EPYC).", "PBEsol relaxation and search for lower states of the perfect supercell, in the DFT code (144 atoms): 89 s on 8 vCPUs (AMD EPYC).", "PBEsol relaxation and search for lower states, in the DFT code (145 atoms): 622 s on 8 vCPUs (Intel Xeon).", "PBEsol saddle search and search for lower states, in the DFT code (145 atoms): 465 s on 8 vCPUs (Intel Xeon)."]}